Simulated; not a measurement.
{"series": "Loss of a proton from M(III) with 1 × phosphate, at a net charge of 0", "what_changes": "the element M", "about": "These values are gathered from the members' own records, and the series may have further members that aren't given here. A pair of members is compared in the methods that have both. The methods disagree on it if two put it in opposite orders, each by more than any stated margin, and it's otherwise too close to tell if one is within that margin. Signs are counted likewise. A percentage is null where the mean size is within the margin. Agreement between methods doesn't show that they're right.", "quantities": [{"quantity": "pKa, with 12 outer waters", "methods_and_checks": ["Single points in def2-TZVPD and SMD water, with any CCSD(T) in a local approximation (DLPNO) and near its basis limit, on B3LYP-D4's structures and vibrations of the lowest forms that a learned potential proposed, at 25 °C. Any CCSD(T) has ωB97M-V's outer waters. All methods share their arrangements, which scatter by about 6 kJ/mol a solute, so small differences between members may be chance. Against 183 pKa values of complexes and oxoacids that were measured, or follow from measured constants, ωB97M-V's values with 12 outer waters were 1.6 powers of ten off on average (26% of their mean size), with a mean error of −0.3. The other methods' average misses were: PBE0-D3(BJ) 2.2, r²SCAN-D4 2.6, CCSD(T) 2.1 (on 81). Between like-charged cases that differ only in the ion or the ligand, the 1548 changes were off by 55% of their measured mean size, and 90% of the 1221 of a power of ten or more had the right sign. Within one oxidation state, the 563 changes were off by 80% of their measured mean size, and 85% of the 362 of a power of ten or more had the right sign. The check of ωB97M-V, whose marks were 2 powers of ten, 50% and 85%, was missed. "], "members": [{"member": "B", "note": "[B(H₂PO₄)(OH)₂(H₂O)] ⇌ [B(HPO₄)(OH)₂]⁻ + H₂O + H⁺.", "ωB97M-V": 0.8, "PBE0-D3(BJ)": -1.1, "r²SCAN-D4": 0.6}, {"member": "As", "note": "[As(H₂PO₄)(OH)₂] ⇌ [As(HPO₄)(OH)₂]⁻ + H⁺.", "ωB97M-V": -0.1, "PBE0-D3(BJ)": -0.1, "r²SCAN-D4": -1.3, "CCSD(T)": 0.3}, {"member": "Sb", "note": "[Sb(H₂PO₄)(OH)₂(H₂O)₂] ⇌ [Sb(HPO₄)(OH)₂(H₂O)]⁻ + H₂O + H⁺.", "ωB97M-V": 0.7, "PBE0-D3(BJ)": 0.2, "r²SCAN-D4": -1.0, "CCSD(T)": -0.2}], "agreement": {"margin": 0.5, "all methods": {"on_each_member's_sign": {"agree": 0, "disagree": 2, "too_close_to_tell": 1}, "on_each_pair's_order": {"agree": 0, "disagree": 2, "too_close_to_tell": 1}}, "PBE0-D3(BJ) against ωB97M-V": {"on_each_member's_sign": {"agree": 0, "disagree": 1, "too_close_to_tell": 2}, "on_each_pair's_order": {"agree": 0, "disagree": 1, "too_close_to_tell": 2}, "mean_difference": -0.8, "mean_absolute_difference_as_percent_of_the_mean_size": 150.0, "mean_absolute_difference_in_changes_between_members_as_percent_of_their_mean_size": 211.1}, "r²SCAN-D4 against ωB97M-V": {"on_each_member's_sign": {"agree": 1, "disagree": 1, "too_close_to_tell": 1}, "on_each_pair's_order": {"agree": 1, "disagree": 0, "too_close_to_tell": 2}, "mean_difference": -1.03, "mean_absolute_difference_as_percent_of_the_mean_size": 193.8, "mean_absolute_difference_in_changes_between_members_as_percent_of_their_mean_size": 166.7}, "CCSD(T) against ωB97M-V": {"on_each_member's_sign": {"agree": 0, "disagree": 0, "too_close_to_tell": 2}, "on_each_pair's_order": {"agree": 0, "disagree": 0, "too_close_to_tell": 1}, "mean_difference": -0.25, "mean_absolute_difference_as_percent_of_the_mean_size": null, "mean_absolute_difference_in_changes_between_members_as_percent_of_their_mean_size": 162.5}}}, {"quantity": "pKa, with no outer waters", "methods_and_checks": ["Single points in def2-TZVPD and SMD water, with any CCSD(T) in a local approximation (DLPNO) and near its basis limit, on B3LYP-D4's structures and vibrations of the lowest forms that a learned potential proposed, at 25 °C. Each species' form was chosen by ωB97M-V, allowing for outer waters, and so needn't be its lowest without them, or in another method. Against 184 pKa values of complexes and oxoacids that were measured, or follow from measured constants, ωB97M-V's values with no outer waters were 3.7 powers of ten off on average (61% of their mean size), with a mean error of −1.6. The other methods' average misses were: PBE0-D3(BJ) 3.7, r²SCAN-D4 3.6, LC-ωPBE-D3(BJ) 3.8, CCSD(T) 4.3 (on 98). Between like-charged cases that differ only in the ion or the ligand, the 1583 changes were off by 91% of their measured mean size, and 87% of the 1256 of a power of ten or more had the right sign. Within one oxidation state, the 564 changes were off by 118% of their measured mean size, and 85% of the 363 of a power of ten or more had the right sign. The check of ωB97M-V, whose marks were 2 powers of ten, 50% and 85%, was missed. "], "members": [{"member": "B", "note": "[B(H₂PO₄)(OH)₂] ⇌ [B(HPO₄)(OH)₂]⁻ + H⁺.", "ωB97M-V": -2.2, "PBE0-D3(BJ)": 0.2, "r²SCAN-D4": -0.8, "LC-ωPBE-D3(BJ)": 0.1, "CCSD(T)": -0.3}, {"member": "As", "note": "[As(H₂PO₄)(OH)₂] ⇌ [As(HPO₄)(OH)₂]⁻ + H⁺.", "ωB97M-V": 0.4, "PBE0-D3(BJ)": 2.8, "r²SCAN-D4": 1.6, "LC-ωPBE-D3(BJ)": 2.4, "CCSD(T)": 2.4}, {"member": "Sb", "note": "[Sb(H₂PO₄)(OH)₂(H₂O)₂] ⇌ [Sb(HPO₄)(OH)₂(H₂O)]⁻ + H₂O + H⁺.", "ωB97M-V": 2.1, "PBE0-D3(BJ)": 4.9, "r²SCAN-D4": 3.9, "LC-ωPBE-D3(BJ)": 4.2, "CCSD(T)": 2.8}], "agreement": {"margin": 0.5, "all methods": {"on_each_member's_sign": {"agree": 1, "disagree": 0, "too_close_to_tell": 2}, "on_each_pair's_order": {"agree": 2, "disagree": 0, "too_close_to_tell": 1}}, "PBE0-D3(BJ) against ωB97M-V": {"on_each_member's_sign": {"agree": 1, "disagree": 0, "too_close_to_tell": 2}, "on_each_pair's_order": {"agree": 3, "disagree": 0}, "mean_difference": 2.53, "mean_absolute_difference_as_percent_of_the_mean_size": 161.7, "mean_absolute_difference_in_changes_between_members_as_percent_of_their_mean_size": 9.3}, "r²SCAN-D4 against ωB97M-V": {"on_each_member's_sign": {"agree": 2, "disagree": 0, "too_close_to_tell": 1}, "on_each_pair's_order": {"agree": 3, "disagree": 0}, "mean_difference": 1.47, "mean_absolute_difference_as_percent_of_the_mean_size": 93.6, "mean_absolute_difference_in_changes_between_members_as_percent_of_their_mean_size": 14.0}, "LC-ωPBE-D3(BJ) against ωB97M-V": {"on_each_member's_sign": {"agree": 1, "disagree": 0, "too_close_to_tell": 2}, "on_each_pair's_order": {"agree": 3, "disagree": 0}, "mean_difference": 2.13, "mean_absolute_difference_as_percent_of_the_mean_size": 136.2, "mean_absolute_difference_in_changes_between_members_as_percent_of_their_mean_size": 7.0}, "CCSD(T) against ωB97M-V": {"on_each_member's_sign": {"agree": 1, "disagree": 0, "too_close_to_tell": 2}, "on_each_pair's_order": {"agree": 2, "disagree": 0, "too_close_to_tell": 1}, "mean_difference": 1.53, "mean_absolute_difference_as_percent_of_the_mean_size": 97.9, "mean_absolute_difference_in_changes_between_members_as_percent_of_their_mean_size": 30.2}}}]}